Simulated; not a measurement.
{"formula": "MoS2", "space_group": "R3m", "property": "a dopant's or impurity's charge states, levels and formation energy", "of": {"defect": "interstitial Na"}, "series": ["Guests between the atoms in MoS2 (R3m)", "Na between the atoms in different crystals"], "results": {"r²SCAN+rVV10": {"method": {"name": "r²SCAN+rVV10 supercell at one k-point, searched from several starting structures in PBEsol, corrected for its size, and set against HSE06's band edges, with the energies of the states that are stable or nearly so from a larger supercell of 96 atoms at four k-points", "program": "VASP 6.6.1 for the supercells and the alignment of the band edges, and our DFT code for the host's permittivities, gap in HSE06 and competing phases, with our own scripts for the search, the relaxations and the size correction", "known_error": "As it's run here, against 10 measured levels of interstitials (all in Si or Ge), this method was 0.08 eV off on average, or 7% of the gap (18% at worst), where guessing mid-gap is 27% off. Any that it didn't find in the gap (2) count as at its edge. That passed our mark. The tests of the method as it's run here weren't blind: the calculation, and our rules for which values count, were refined after results on those cases had been seen, though nothing was fitted to them. Formation energies were checked only for 8 interstitial 3d metals in Si, and were 0.43 eV (16%) from measured ones on average, and mostly too low.", "formation_energies": "They are VASP's, all raised by 0.04 eV, which is our DFT code's difference from it on single points at a charge of +1, each with its own elements. That is because VASP's PAW files here are lighter."}, "values": {"host_band_gap_in_HSE06_eV": 1.43, "stable_charges": [1, 0], "transition_levels": [{"charges": "+1/0", "rests_on": "a hydrogen-like model with r²SCAN's band mass", "above_valence_band_eV": 1.35, "below_conduction_band_eV": 0.08, "kind": "shallow donor"}], "formation_energy_with_fermi_level_at_valence_band_top_eV": {"+1": 0.12, "0": 1.47}, "formation_energy_with_fermi_level_in_mid_gap_eV": 0.83, "growth_for_these_energies": {"favours_the_defect": "most", "chemical_potentials_from_elements_at_0_K_eV": {"Na": -1.31}, "in_equilibrium_with": ["solid Na₂Mo₃S₄ (structure by analogy)", "solid Na₂S from the Materials Project"]}}, "bader_charges": {"method": "Bader's partition of r²SCAN+rVV10's density in our DFT code, on VASP's structures and spins, in units of e. They are usually much smaller than formal charges.", "by_the_cell's_charge": {"+1": {"guest": 0.83, "nearest_neighbours": [{"element": "S", "count": 6, "mean_charge": -0.75, "in_the_perfect_crystal": -0.66}]}}}, "second_code": {"method": "Our DFT code repeated the stable states in r²SCAN+rVV10 as single points on VASP's structures and spins, with its own PAW files and its own energies of the elements. It then searched each for a lower electronic state, with the spin free and the atoms held. The structures, the band edges, any change in a larger supercell and any hydrogen-like estimate are taken from the first calculation, so those aren't checked.", "formation_energy_from_the_elements_in_mid_gap": {"VASP_eV": -0.52, "dft_eV": -0.48, "difference_as_percent": 7.4}, "search_by_charge": {"+1": "It found no state more than 0.05 eV lower."}}}, "HSE06": {"method": {"name": "HSE06 supercell at one k-point, with the atoms relaxed from where r²SCAN+rVV10 left them after a search in PBEsol, and corrected for its size, with r²SCAN+rVV10's changes of energy in a larger supercell of 96 atoms at four k-points", "program": "Our DFT code, after the semilocal runs in VASP 6.6.1, with our own scripts for the search, the relaxations and the size correction", "known_error": "As it's run here, against 9 measured levels of interstitials (all in Si or Ge), this method was 0.13 eV off on average, or 12% of the gap (28% at worst), where guessing mid-gap is 26% off. Any that it didn't find in the gap (2) count as at its edge. That missed our pass mark, since it lacked over a fifth of the levels. It gave no value for 1 more. The tests of the method as it's run here weren't blind: the calculation, and our rules for which values count, were refined after results on those cases had been seen, though nothing was fitted to them."}, "values": {"host_band_gap_eV": 1.3, "stable_charges": [1, 0], "transition_levels": [{"charges": "+1/0", "rests_on": "a hydrogen-like model with r²SCAN's band mass", "above_valence_band_eV": 1.22, "below_conduction_band_eV": 0.08, "kind": "shallow donor"}]}}, "DD-RSH-CAM": {"method": {"name": "DD-RSH-CAM supercell at one k-point, with the atoms relaxed from where r²SCAN+rVV10 left them after a search in PBEsol, and corrected for its size, with r²SCAN+rVV10's changes of energy in a larger supercell of 96 atoms at four k-points", "program": "Our DFT code, after the semilocal runs in VASP 6.6.1, with our own scripts for the search, the relaxations and the size correction", "known_error": "As it's run here, against 9 measured levels of interstitials (all in Si or Ge), this method was 0.23 eV off on average, or 20% of the gap (54% at worst), and mostly too high, where guessing mid-gap is 26% off. Any that it didn't find in the gap (2) count as at its edge. That missed our pass mark, since it lacked over a fifth of the levels. It gave no value for 1 more. The tests of the method as it's run here weren't blind: the calculation, and our rules for which values count, were refined after results on those cases had been seen, though nothing was fitted to them."}, "values": {"host_band_gap_eV": 1.32, "stable_charges": [1, 0], "transition_levels": [{"charges": "+1/0", "rests_on": "a hydrogen-like model with r²SCAN's band mass", "above_valence_band_eV": 1.25, "below_conduction_band_eV": 0.08, "kind": "shallow donor"}]}}}, "agreement": "The functionals r²SCAN+rVV10, HSE06 and DD-RSH-CAM agree that this defect can turn positive (a donor level), and that it is stable at a charge of +1 and 0. A level counts here however deep it is, and needn't dope the crystal. The one level that can be compared is (+1/0): r²SCAN+rVV10, HSE06 and DD-RSH-CAM make it shallow by the same hydrogen-like model, and differ by 1% of the gap. These results aren't independent: the hybrids start from r²SCAN+rVV10's structures and spins, or from each other's, and try no other charge, and r²SCAN+rVV10 takes HSE06's band edges.", "formation_energy_from_the_elements_in_mid_gap": {"about": "The guest comes from its element at 0 K, and any atom that it replaces returns to its own, so no compound limits their chemical potentials. The Fermi level is in the middle of HSE06's gap, and each method has its own lowest charge there. The elements have r²SCAN's structures and magnetic orders in each method, but for weak moments and moves worth under 0.05 eV, and any change that r²SCAN found in a larger supercell is added in each. Unless it's noted otherwise, the r²SCAN and rev-vdW-DF2 values are VASP's, shifted by our DFT code's difference from it on single points in r²SCAN. The HSE06 value comes from the same code and supercells as its levels, with no dispersion forces. The rev-vdW-DF2 value comes from single points in VASP on r²SCAN's structures and spins, at each charge within 0.5 eV of the lowest in r²SCAN. HSE06's and rev-vdW-DF2's formation energies haven't been checked against measurements.", "r²SCAN+rVV10": {"program": "VASP, shifted towards our DFT code", "charge": 1, "energy_eV": -0.48}, "HSE06": {"program": "our DFT code", "charge": 1, "energy_eV": -0.24, "by_charge_with_fermi_level_at_valence_band_top_eV": {"+1": -0.89}}, "rev-vdW-DF2": {"program": "VASP, shifted towards our DFT code", "charge": 1, "energy_eV": -0.12}, "agreement": {"on_the_sign": "they agree", "spread_eV": 0.36, "spread_as_percent_of_the_mean_size": 129}}, "explaining_quantities": {"about": "These are for the first supercell, and the charges that came out stable, except those whose energy is only an estimate. Each functional relaxes from the last one's structure, and stops once it's predicted to gain under 8 meV more (16 in r²SCAN, after its first step), so distances may be a few hundredths of an Å off its own minimum, or still the last one's. One k-point can split bonds that should be equal, by as much as 6% for a soft centre in a narrow gap, and so a splitting of that size doesn't show a real distortion. A guest's move off its site may be false too. Orbitals are Kohn–Sham ones at the supercell's one k-point, which misses the band edges, and count from that functional's own valence-band top with no correction for the cell's charge, so they aren't transition levels. The nearest atoms needn't all be bonded.", "host_band_edges_on_r²SCAN+rVV10's_structure_with_the_mean_potentials_aligned": {"r²SCAN+rVV10": {"valence_band_top_eV": 0.0, "conduction_band_bottom_eV": 1.03}, "HSE06": {"valence_band_top_eV": -0.29, "conduction_band_bottom_eV": 1.14}}, "host_static_permittivity_in_r²SCAN_principal_values": [5.9, 14.9, 14.9], "r²SCAN+rVV10": {"moments_and_shares": "within VASP's atomic spheres", "by_charge": {"+1": {"no_atom_moved_in_this_functional": true, "nearest_atoms_Å": {"S": [2.49, 2.49, 2.49, 2.51, 2.51, 2.52]}, "largest_move_of_a_host_atom_Å": 0.12, "the_cell's_moment_μB": 0, "highest_filled_orbital": {"eV": -0.56, "percent_on_the_guest": 0}, "lowest_empty_orbital": {"eV": 1.1, "percent_on_the_guest": 0}}}}, "HSE06": {"moments_and_shares": "Hirshfeld's and Voronoi's, in our DFT code", "by_charge": {"+1": {"no_atom_moved_in_this_functional": true, "nearest_atoms_Å": {"S": [2.5, 2.5, 2.5, 2.52, 2.53, 2.53]}, "largest_move_of_a_host_atom_Å": 0.12, "the_cell's_moment_μB": 0, "highest_filled_orbital": {"eV": -0.62, "percent_on_the_guest": 0}, "lowest_empty_orbital": {"eV": 1.46, "percent_on_the_guest": 0}}}}, "DD-RSH-CAM": {"moments_and_shares": "Hirshfeld's and Voronoi's, in our DFT code", "by_charge": {"+1": {"no_atom_moved_in_this_functional": true, "nearest_atoms_Å": {"S": [2.5, 2.5, 2.5, 2.53, 2.53, 2.53]}, "largest_move_of_a_host_atom_Å": 0.12, "the_cell's_moment_μB": 0, "highest_filled_orbital": {"eV": -0.6, "percent_on_the_guest": 0}, "lowest_empty_orbital": {"eV": 1.48, "percent_on_the_guest": 0}}}}}, "structure": {"host": {"relaxed_in": "r²SCAN+rVV10", "relaxed_by": "our DFT code", "cell": {"a": 3.175, "c": 18.585}, "sites": [["Mo", "3a", 0, 0, 0], ["S", "3a", 0, 0, 0.2497], ["S", "3a", 0, 0, 0.417]], "starting_structure": "a measured one from the Crystallography Open Database"}, "defect_in_r²SCAN+rVV10": {"supercell_vectors_Å": [[6.351, -3.667, -6.195], [0.0, 7.333, -6.195], [6.351, 3.667, 6.195]], "the_16_nearest_atoms_from_the_guest_by_charge_Å": {"+1": [["S", 0.0, -1.9, -1.61], ["S", 1.64, 0.95, -1.61], ["S", -1.65, 0.95, -1.61], ["S", 0.0, 1.87, 1.67], ["S", 1.62, -0.94, 1.68], ["S", -1.63, -0.94, 1.67], ["Mo", 0.0, 0.0, 3.21], ["Mo", 1.59, -0.92, -3.12], ["Mo", 0.0, 1.84, -3.12], ["Mo", -1.6, -0.92, -3.12], ["S", 3.14, -1.81, -1.5], ["S", 0.0, 3.63, -1.49], ["S", -3.14, -1.81, -1.5], ["S", 3.15, 1.82, 1.58], ["S", 0.0, -3.64, 1.58], ["S", -3.16, 1.82, 1.58]]}}}, "notes": {"on all the methods": ["Charges from +1 to −1 were calculated, in a supercell of 48 atoms whose images lie 9.6 Å apart. There, at one mean-value k-point, away from Γ, VASP relaxed 42 defect structures with PBEsol, and then, with r²SCAN+rVV10, the best at each charge that the defect held. A relaxation stops, often at its first step in the second functional, once it is predicted to gain under 4 meV more in the first or 8 meV in the second (16 after its first step), and that gain is counted. One that runs out of steps may have up to 50 meV left. The size correction (after Kumagai and Oba) uses a static permittivity of 5.9 to 14.9 by axis. That correction takes the crystal as uniform, and served for the search's comparisons of sites, structures and spins in PBEsol and r²SCAN+rVV10, and for relaxation energies. For the formation energies and levels it was then replaced, in each functional and supercell, by a like correction for a Gaussian charge in a stack of dielectric slabs, one for each layer, with 0.7 Å of vacuum between them and the same overall permittivities. That includes a dipole across the nearest gap between layers, whose size was matched to the far atoms' potentials. None of the tests against measurements used the slabs. Of the structures in PBEsol, 28 began from random places, at charges of +1, 0 and −1, and two of these came to no usable end. Where PBEsol left other forms near the best there, the lowest few were relaxed in r²SCAN+rVV10 too. That stage found no clearly lower state that is counted.", "Each layer's mean position in its plane was held, since in a supercell one defect can make whole layers slide, as it couldn't in a large crystal.", "Only its likeliest places and some random ones were calculated, so a lower one may have been missed.", "A guest that takes a host atom's site, and leaves that atom between the others, can count as this defect too, but the search often misses such forms. The values aren't compared with those of the two as separate defects, which may cost less.", "Only the nearest neighbours are listed, so longer bonds may be left out.", "Every value leaves out spin–orbit coupling, which in r²SCAN+rVV10 narrows the host's gap by 0.03 eV (3%).", "The host was relaxed with its symmetry kept. On a coarser k-mesh that both codes took, VASP's gap with the supercell's PAW files differs from our DFT code's in HSE06 by +0.014 eV (+1.0%), and in DD-RSH-CAM by +0.005 eV (+0.4%).", "DD-RSH-CAM's share of exact exchange comes from the electronic permittivity in r²SCAN, and wasn't made self-consistent. Fitted to the screening in the random-phase approximation on r²SCAN's bands, its inverse range is 1.39 Å⁻¹.", "The search can still miss a lower structure. In 91 settled defects of a random sample, twelve further random starting structures at each charge that they held lowered the least energy at some Fermi level by over 0.1 eV in 11, in r²SCAN's first supercell. The median of those falls was 0.4 eV (17% of the gap), and the largest 1.9 eV. Counting unstable charges too, 27 of 424 states fell by over 0.1 eV. This record's values include no such further random structures.", "To scale any error here, 0.1 eV is 7% of this crystal's gap in HSE06. The tests and other runs of ours that the methods' notes cite mostly used earlier builds of the programs."], "on r²SCAN+rVV10": ["Aligned by the mean electrostatic potential, HSE06's valence-band top lies 0.29 eV below r²SCAN+rVV10's, and its conduction-band bottom 0.11 eV above r²SCAN+rVV10's, whose gap is 1.03 eV with the supercell's settings. Unless it is said below, a deep level stays put while those edges move, so its depth changes by that edge's shift.", "With r²SCAN+rVV10, VASP also relaxed the states that are stable or nearly so in a larger supercell, of 96 atoms whose images lie 12.7 Å apart, and corrected them likewise. That changed their energies by −0.11 eV at +1, +0.04 eV at 0 and +0.17 eV at −1. In that cell they and the perfect crystal were last relaxed with four k-points in place of one, which by itself changed their energies by up to 0.01 eV, except that a state with a trapped or a widely spread carrier kept one, and takes that change from a state without it. The results include those changes, while the structures are the first cell's. Any other charge takes the change of the nearest one that was repeated. Counting from the valence-band top, the first cell alone gave (+1/0) at 1.32 eV. A still larger cell might move the formation energy by up to as much again, either way.", "The level (+1/0) is shallow: no deeper state of its electron was found by a search that began in PBEsol, and a hydrogen-like model with a calculated band mass of 0.68 free-electron masses binds it by roughly 0.076 eV.", "At a charge of +1, it has 6 S at 2.49 to 2.52 Å.", "From its element at 0 K, whatever else that would form, it costs 1.31 eV less.", "With the Fermi level at the valence-band top, the formation energy is 3.25 eV at a charge of −1. By these runs that charge is never stable, and in a larger cell the defect may not keep it.", "The chemical potentials rest on energies at 0 K in r²SCAN+rVV10, by our DFT code, of the elements, the host and any competing phases, each relaxed within its symmetry and searched for lower magnetic states in small cells. Those phases were picked from lists of known and predicted crystals by earlier calculations and learned potentials' estimates, so one may have been missed. Unmeasured cells that seem to be only the host with a little of the guest weren't counted.", "The potentials depend on a compound of which our lists have no measured structure. If it isn't really so stable, the defect would usually cost less."], "on HSE06": ["Our DFT code then relaxed the perfect cell and three of the defect's structures in HSE06, on the same lattice but without dispersion forces. The perfect cell's atoms moved by up to 0.02 Å, which gained 0.12 eV, and the defect's structures were given the same moves beforehand. The valence-band top and the gap of 1.30 eV are HSE06's by our DFT code for the crystal's own cell, whose atoms were relaxed likewise, but on a k-mesh and with its symmetry kept. That narrowed the gap by 0.13 eV.", "At each structure's end our DFT code searched for a lower electronic state, with the net spin free. The atoms were held in that search, so it can miss a state that is lower only once they have moved. For the states that count it found none more than 0.03 eV lower.", "With r²SCAN+rVV10, VASP also relaxed the states that are stable or nearly so in a larger supercell, of 96 atoms whose images lie 12.7 Å apart, and corrected them likewise. That changed their energies by −0.11 eV at +1, +0.04 eV at 0 and +0.17 eV at −1. In that cell they and the perfect crystal were last relaxed with four k-points in place of one, which by itself changed their energies by up to 0.01 eV, except that a state with a trapped or a widely spread carrier kept one, and takes that change from a state without it. HSE06 wasn't run in that cell, and its energies at those charges are given the same changes. Any other charge takes the change of the nearest one that was repeated.", "As the Fermi level rises through the gap, the defect's charge goes from +1 to 0. (+1/0) is shallow: no deeper state of its electron was found, and a hydrogen-like model with a calculated band mass of 0.68 free-electron masses binds it by roughly 0.076 eV. No negative state was found to be stable in the gap.", "Counting from the valence-band top, the study from r²SCAN+rVV10's energies, in HSE06's gap of 1.43 eV on r²SCAN's structure, has (+1/0) shallow, about 0.076 eV from the conduction-band bottom by a hydrogen-like model.", "At a charge of +1, it has 6 S at 2.50 to 2.53 Å.", "In HSE06 some of the charge is in a band at a charge of 0 and −1, so those are left out.", "The defect's own relaxation in HSE06 gained 0.00 eV at +1.", "These further numbers aren't settled. A state at a charge of 0 isn't counted, since some of the charge is in a band. If it is counted, then by HSE06's own states, at +1, 0 and −1, (+1/0) lies 0.04 eV below the conduction-band bottom. The energy of so spread an electron depends on the cell. At its one k-point, the perfect crystal's lowest empty level lies 0.23 eV above the conduction-band bottom, and the electron gains up to 0.15 eV by exchange with itself.", "A shallow level's depth isn't the hybrid's own, since the model takes the mass and permittivity that the study in r²SCAN used."], "on DD-RSH-CAM": ["Our DFT code then relaxed the perfect cell and three of the defect's structures in DD-RSH-CAM, on the same lattice but without dispersion forces. The perfect cell's atoms moved by up to 0.02 Å, which gained 0.13 eV, and the defect's structures were given the same moves beforehand. The valence-band top and the gap of 1.32 eV are DD-RSH-CAM's by our DFT code for the crystal's own cell, whose atoms were relaxed likewise, but on a k-mesh and with its symmetry kept. That narrowed the gap by 0.13 eV. DD-RSH-CAM's share of exact exchange falls from 100% at short range to 8% at long range, which is the inverse of the crystal's electronic permittivity, and is half way between at 0.3 Å. Where a band edge is made of d levels whose shell isn't full, DD-RSH-CAM's gap can be far too wide: by 1 to 3 eV in the monoxides from MnO to NiO (Liu et al., 2020, J. Phys.: Condens. Matter 32, 015502). In our tests it is 0.7 eV too wide in TiO₂, whose shell is empty, and in LiCoO₂, whose cobalt has no moment, it is 6.5 eV where HSE06 gives 4.2.", "At each structure's end our DFT code searched for a lower electronic state, with the net spin free. The atoms were held in that search, so it can miss a state that is lower only once they have moved. For the states that count it found none more than 0.03 eV lower.", "With r²SCAN+rVV10, VASP also relaxed the states that are stable or nearly so in a larger supercell, of 96 atoms whose images lie 12.7 Å apart, and corrected them likewise. That changed their energies by −0.11 eV at +1, +0.04 eV at 0 and +0.17 eV at −1. In that cell they and the perfect crystal were last relaxed with four k-points in place of one, which by itself changed their energies by up to 0.01 eV, except that a state with a trapped or a widely spread carrier kept one, and takes that change from a state without it. DD-RSH-CAM wasn't run in that cell, and its energies at those charges are given the same changes. Any other charge takes the change of the nearest one that was repeated.", "As the Fermi level rises through the gap, the defect's charge goes from +1 to 0. (+1/0) is shallow: no deeper state of its electron was found, and a hydrogen-like model with a calculated band mass of 0.68 free-electron masses binds it by roughly 0.076 eV. No negative state was found to be stable in the gap.", "Counting from the valence-band top, the study from r²SCAN+rVV10's energies, in HSE06's gap of 1.4 eV, has (+1/0) shallow, about 0.076 eV from the conduction-band bottom by a hydrogen-like model.", "At a charge of +1, it has 6 S at 2.50 to 2.53 Å.", "In DD-RSH-CAM some of the charge is in a band at a charge of 0 and −1, so those are left out.", "The defect's own relaxation in DD-RSH-CAM gained 0.00 eV at +1.", "These further numbers aren't settled. A state at a charge of 0 isn't counted, since some of the charge is in a band. If it is counted, then by DD-RSH-CAM's own states, at +1, 0 and −1, (+1/0) lies 0.09 eV below the conduction-band bottom. The energy of so spread an electron depends on the cell. At its one k-point, the perfect crystal's lowest empty level lies 0.22 eV above the conduction-band bottom, and the electron gains up to 0.17 eV by exchange with itself.", "A shallow level's depth isn't the hybrid's own, since the model takes the mass and permittivity that the study in r²SCAN used."]}, "run_times": ["HSE06 single point, with a search for lower states, in our DFT code (48 atoms): 139 s on 8 vCPUs (AMD EPYC).", "HSE06 relaxation, with a search for lower states, in our DFT code, 4 runs (48 to 49 atoms): 68 to 2,661 s each on 8 vCPUs (AMD EPYC, Intel Xeon).", "HSE06 band edges of the host in our DFT code (3 atoms): 7 s on 16 vCPUs (AMD EPYC).", "HSE06 relaxation of the host's own cell in our DFT code (3 atoms): 12 s on 8 vCPUs (AMD EPYC).", "HSE06 band edges of the host in our DFT code (3 atoms): 26 s on 8 vCPUs (Intel Xeon).", "DD-RSH-CAM single point, with a search for lower states, in our DFT code (48 atoms): 165 s on 8 vCPUs (AMD EPYC).", "DD-RSH-CAM relaxation, with a search for lower states, in our DFT code, 4 runs (48 to 49 atoms): 103 to 1,053 s each on 8 vCPUs (AMD EPYC, Intel Xeon).", "DD-RSH-CAM band edges of the host in our DFT code (3 atoms): 7 s on 16 vCPUs (AMD EPYC).", "DD-RSH-CAM relaxation of the host's own cell in our DFT code (3 atoms): 15 s on 8 vCPUs (Intel Xeon).", "DD-RSH-CAM band edges of the host in our DFT code (3 atoms): 17 s on 8 vCPUs (Intel Xeon).", "HSE06 single point of a reference in our DFT code (1 atoms): 14 s on 8 vCPUs (AMD EPYC).", "r²SCAN+rVV10 single point, with a search for lower states, in our DFT code, 2 runs (48 to 49 atoms): 67 to 121 s each on 8 vCPUs (AMD EPYC, Intel Xeon).", "r²SCAN+rVV10 single point of a reference in our DFT code (1 atoms): 5 s on 8 vCPUs (Intel Xeon)."]}